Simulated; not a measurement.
{"formula": "La3Ni2Sn4", "space_group": "C2/m", "property": "Mössbauer parameters", "of": {"nucleus": "119Sn"}, "method": {"name": "r²SCAN", "program": "dft", "known_error": "In our tests its isomer shifts missed 27 measured ones by 0.12 mm/s on average, and its splittings were typically a quarter off, and too large for tin(II)."}, "notes": ["The parameters are for atoms at rest. Velocities are for the γ ray of 23.87 keV. The splitting has the sign of eQVzz, for the excited level's tabulated quadrupole moment Q of −132 mb (Stone, IAEA, INDC(NDS)-0833, 2021). A site's number counts its element's sites in the structure's order.", "The isomer shift is against CaSnO₃ or SnO₂, from the density at the nucleus by a straight line that is fitted to the measured shifts of 27 sites. How well it ranks similar crystals hasn't been tested.", "Spin–orbit coupling is left out, which can move the gradients at and beside Sn. In our tests it moved some heavy elements' by next to nothing, and Bi's in Bi₂Se₃ by over half."], "structure": {"cell": {"a": 11.714, "b": 4.557, "c": 8.808, "beta": 103.62}, "sites": [["La", "2a", 0, 0, 0], ["La", "4i", 0.3767, 0, 0.3117], ["Ni", "4i", 0.2967, 0, 0.6077], ["Sn", "4i", 0.0986, 0, 0.3937], ["Sn", "4i", 0.291, 0, 0.9107]], "relaxed_in": "r²SCAN", "starting_structure": "a calculated one from the Alexandria database"}, "values": {"sites": {"Sn1": {"isomer_shift_mm_per_s": 1.84, "quadrupole_splitting_mm_per_s": -1.34, "Vzz_1e21_V_per_m2": 16.1, "asymmetry": 0.18, "Vzz_axis": "at 69° to its shortest bond (to Ni)"}, "Sn2": {"isomer_shift_mm_per_s": 2.04, "quadrupole_splitting_mm_per_s": 1.75, "Vzz_1e21_V_per_m2": -21.0, "asymmetry": 0.13, "Vzz_axis": "at 57° to its shortest bond (to Ni)"}}, "mean_isomer_shift_mm_per_s": 1.94}, "ground_state": {"method": "r²SCAN", "program": "dft", "energy_above_hull_meV_per_atom": 32, "magnetic_order": "none"}, "notes_on_the_results": {"notes": ["By Löwdin's projections, Sn1's valence shell holds 1.42 s and 3.03 p electrons, of which the p orbital along the axis of Vzz holds 0.89 electrons, and the two across it 1.07 each on average; Sn2's valence shell holds 1.41 s and 2.88 p electrons, of which the p orbital along the axis of Vzz holds 1.13 electrons, and the two across it 0.87 each on average. These counts move charge from anions to cations, so they compare only between sites with like neighbours, and to about 0.03 electron. In our tests such counts followed large changes of a gradient, but not always those of about 10%. In a few test crystals an s electron was worth about +3.6 mm/s of shift, and a p electron −0.4."]}, "run_times": {"this_property": ["r²SCAN single point with electric field gradients, 2 runs (9 atoms): 25 s (800 k-points) and 51 s (1,728 k-points) on 16 vCPUs (AMD EPYC).", "r²SCAN single point (9 atoms, 450 k-points): 22 s on 16 vCPUs (AMD EPYC).", "Together these used 26 vCPU-minutes."]}}